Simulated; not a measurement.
{"formula": "Be(H2PO2)2", "space_group": "P4_12_12", "property": "orbital make-up of the electronic states", "method": {"name": "r²SCAN+rVV10, with Löwdin's projections of the states", "program": "our DFT code", "known_error": "In our tests on 61 crystals, our DFT code and VASP agreed within 0.05 eV on a centre and 1 point on a share nine times in ten, but another choice of orbitals often changes a share by 10 to 60% of itself, and typically moves a centre by 0.1 eV, or by 0.3 for an early metal's d and 0.7 for a metal's p."}, "notes": ["Our DFT code projects the states on free atoms' orbitals, made orthogonal by Löwdin's method, and our own script averages over energy, so counts and shares are approximate.", "A shell's centre is the mean energy of the middle 80% of its filled states, over all its element's atoms, and its marks are the means around their 10% and 90% points. Its count includes its share of the bonds, so a formally empty shell has one too.", "What a shell has below the lowest energy that is counted, as in the 2s bands of N, O and F, is left out, so its count can be short.", "Energies are from the valence-band top, and states are counted down to −12 eV. A shell may have gaps between its marks, so its centre is a mean and needn't be a level. Weight in a distant band can pull a mark far out, and the centre too.", "The shares of the highest filled and the lowest empty state are means over any states that are degenerate with them. Those within 0.3 eV can differ, since a flatter band nearby can outweigh that state.", "The remaining notes are on the crystal's structure and ground state.", "The gap in r²SCAN+rVV10 is typically 20 to 30% too narrow, by our tests."], "caution": "Some of these results are doubtful; see the notes after them.", "values": {"filled_shells": {"H 1s": {"electrons_per_atom": 1.0, "centre_eV": -3.83, "lower_mark_eV": -8.9, "upper_mark_eV": -0.4}, "P 3p": {"electrons_per_atom": 1.9, "centre_eV": -4.89, "lower_mark_eV": -6.9, "upper_mark_eV": -3.0}, "O 2p": {"electrons_per_atom": 5.0, "centre_eV": -2.5, "lower_mark_eV": -6.2, "upper_mark_eV": -0.6}}, "shares_within_0.3_eV_of_the_valence_band_top_percent": {"O 2p": 66, "H 1s": 27, "P 3p": 3, "the rest": 4}, "shares_within_0.3_eV_of_the_conduction_band_bottom_percent": {"P 3p": 37, "H 1s": 13, "O 2p": 8, "the rest": 42}, "shares_of_the_highest_filled_state_percent": {"O 2p": 62, "H 1s": 29, "P 3p": 4, "the rest": 5}, "shares_of_the_lowest_empty_state_percent": {"P 3p": 34, "H 1s": 23, "O 2p": 5, "the rest": 39}}, "structure": {"cell": {"a": 4.998, "c": 19.024}, "sites": [["Be", "4a", 0.01, 0.01, 0], ["H", "8b", 0.0075, 0.1623, 0.1851], ["H", "8b", 0.018, 0.4378, 0.3543], ["P", "8b", 0.0036, 0.4411, 0.1752], ["O", "8b", 0.0565, 0.2197, 0.9362], ["O", "8b", 0.0617, 0.7113, 0.9715]], "relaxed_in": "r²SCAN+rVV10", "starting_structure": "a measured one from the Crystallography Open Database"}, "ground_state": {"method": "r²SCAN+rVV10", "program": "our DFT code", "energy_above_hull_meV_per_atom": 32, "magnetic_order": "none"}, "notes_on_the_results": {"notes": ["The rest of the states lies in shells that aren't named, such as most elements' outer s, or in no orbital, as between the atoms. At the conduction-band bottom it is so large that the named shells are a poor description.", "The remaining notes are on the crystal's structure and ground state.", "Its volume ends 6% smaller than in the measured structure from which it began. The calculation leaves out thermal and zero-point expansion."]}, "run_times": {"this_property": ["Our DFT code, r²SCAN+rVV10 single point with density of states (44 atoms, 75 k-points, 363-point k-mesh for the density of states): 48 s on 16 vCPUs (AMD EPYC)."]}}